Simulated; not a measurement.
{"formula": "KCo(HCO2)3", "space_group": "P6_322", "property": "electric field gradients and quadrupole couplings", "method": {"name": "r²SCAN+U (U = 2.3 eV on Co)", "program": "dft", "known_error": "In our tests on 74 crystals, none a known magnet or with a U, 83 quadrupole couplings lay typically 10% from the measured ones, but small ones can be far off, and in four salts with nearly degenerate d orbitals Fe's Mössbauer splittings were mostly 1.6 to 3 times too large."}, "notes": ["The gradients are for atoms at rest. Vzz is the tensor's principal value of largest size. A coupling is the size of eQVzz/h, for the isotope's tabulated quadrupole moment Q (Stone, IAEA, INDC(NDS)-0833, 2021).", "The gradients are those of the magnetic state, whose order, uneven filling of the orbitals or slight distortion can give a site a gradient or an asymmetry that the structure's symmetry forbids. Where it makes a site's atoms differ, the largest is given. An NQR line leaves out the hyperfine field of that order, which would split it.", "Our tests had no ²H. Where water or a CH₃, NH₃ or NH₄ group turns, a measured coupling is an average, and can be far smaller.", "The remaining notes are on the crystal's structure and ground state.", "In our tests on oxides, the gap in r²SCAN with a U missed measured ones by 0.5 eV on average, and was about as often too wide as too narrow.", "r²SCAN+U can choose the wrong magnetic order, or give one to a crystal that really has none."], "caution": "The crystal's structure or ground state is in some doubt; see the notes after the results.", "values": {"sites": {"K": {"Vzz_1e21_V_per_m2": 1.86, "asymmetry": 0.0, "isotope": "39K", "quadrupole_coupling_size_MHz": 2.71, "highest_NQR_line_MHz": 1.36}, "Co": {"Vzz_1e21_V_per_m2": 9.89, "asymmetry": 0.0, "Vzz_axis": "along c", "isotope": "59Co", "quadrupole_coupling_size_MHz": 100, "highest_NQR_line_MHz": 21.5}, "H": {"Vzz_1e21_V_per_m2": 2.55, "asymmetry": 0.03, "isotope": "2H", "quadrupole_coupling_size_MHz": 0.176, "highest_NQR_line_MHz": 0.133}, "C": {"Vzz_1e21_V_per_m2": 4.3, "asymmetry": 0.5}, "O": {"Vzz_1e21_V_per_m2": -11.5, "asymmetry": 0.59, "isotope": "17O", "quadrupole_coupling_size_MHz": 7.11, "highest_NQR_line_MHz": 2.01}}}, "structure": {"cell": {"a": 7.049, "c": 8.442}, "sites": [["K", "2b", 0, 0, 0.25], ["Co", "2c", "1/3", "2/3", 0.25], ["H", "6g", 0.5946, 0, 0], ["C", "6g", 0.4389, 0, 0], ["O", "12i", 0.0993, 0.4049, 0.1105]], "relaxed_in": "r²SCAN+U (U = 2.3 eV on Co)", "starting_structure": "a measured one from the Crystallography Open Database"}, "ground_state": {"method": "r²SCAN+U", "program": "dft", "energy_above_hull_meV_per_atom": 120, "magnetic_order": "antiferromagnetic"}, "notes_on_the_results": {"notes": ["By Löwdin's projections, Co's d orbitals hold 7.21 electrons, and dxy + dx²−y² − (dxz + dyz)/2 − dz² is +0.36, with z along the axis of Vzz. These counts move charge from anions to cations, so they compare only between sites with like neighbours, and to about 0.03 electron. A positive imbalance makes Vzz more positive, but uneven p orbitals, which aren't counted, often outweigh it.", "The remaining notes are on the crystal's structure and ground state.", "The lowest calculated mixture of competing phases rests on the fitted energy of Co, with which that metal's compounds are usually off by 0.1 eV for each of its atoms, and seldom by over 0.3. Alloys and other metal-rich compounds of Co are left out in r²SCAN+U, and one of them might lower the mixture.", "The electrons with a U may settle in several states, and this is the lowest that a search found in this cell."]}, "run_times": {"this_property": ["r²SCAN+U single point with electric field gradients (28 atoms, 135 k-points, spin-polarised): 34 s on 16 vCPUs (AMD EPYC).", "r²SCAN+U single point (28 atoms, 135 k-points, spin-polarised): 60 s on 16 vCPUs (AMD EPYC).", "Together these used 25 vCPU-minutes."]}}